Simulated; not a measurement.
{"formula": "VFe3Co", "space_group": "P2_1/m", "property": "relaxed structure and formation energy", "method": {"name": "r²SCAN", "program": "dft", "known_error": "On magnetic metals in our tests, it missed measured formation enthalpies by 0.08 eV per atom and volumes by 2% on average. Its competing phases and elements may have used any of our builds. Put on one zero, their energies agreed within 0.13 meV per atom in nine of ten, but about one magnetic run in fifty ended in another state."}, "notes": ["A learned potential took the relaxation's first steps, and DFT finished it. No distortion of lower symmetry was looked for, except any that an order of spins or orbitals brings, so the crystal may be unstable against one.", "The hull is built from a list of measured and predicted phases of these elements, in the same method. Most of those were relaxed by a learned potential and then loosely by DFT, which in a few left the potential's cell as it was.", "In our tests the cohesive energies of 22 transition metals missed by 0.4 eV per atom on average, and a compound carries its elements' errors in proportion.", "The states at the Fermi level are averaged over about 0.1 eV.", "A label such as Fe1 counts that element's sites, in the structure's order.", "The formation energy is relative to bcc V, ferromagnetic bcc Fe and ferromagnetic fcc Co (lower in r²SCAN than its usual form).", "Our list of phases has no other structure of this formula, so none was compared.", "r²SCAN puts the magnetic metals Cr, Fe and Co too low in energy beside many of their compounds, so one that has been made can seem unstable, most of all where that element is among its competing phases. In our tests, the formation energies of CoSb, Co₂P, Zr₂Co, HfCo₂, FeGe, FeSi and Cr₃Si lay about 0.1 to 0.2 eV per atom above measured ones, but those of Pt's alloys with Cr or Fe (CrPt₃, FePt, FePt₃ and Fe₃Pt) lay about as far below.", "r²SCAN can give a metal moments that are too large, or that the real one lacks, and can choose the wrong order."], "values": {"formation_energy_eV_per_atom": -0.128, "energy_above_hull_meV_per_atom": 35, "cohesive_energy_eV_per_atom": 4.81, "band_gap_eV": 0.0, "states_at_fermi_level_per_eV_per_atom": 0.48, "unenhanced_sommerfeld_coefficient_mJ_per_K2_per_mol_of_atoms": 1.13, "density_g_per_cm3": 7.74, "volume_Å3_per_atom": 11.9, "magnetic_order": "ferrimagnetic", "kind_of_order_is_decided_in_this_method": true, "net_moment_μB_per_formula_unit": 8.08, "dimensions_of_bonding": 3, "is_polar": false, "nearest_neighbours_Å": {"Fe–Co": 2.44, "V–Fe": 2.48, "Fe–Fe": 2.49}, "neighbours": {"V": "10 Fe at 2.48 to 2.86 Å, 2 Co at 2.49 and 2.85 Å and 2 V at 2.94 Å", "Fe1": "3 Co (1 at 2.44 and 2 at 2.47 Å), 8 Fe at 2.50 to 2.89 Å and 3 V (2 at 2.51 and 1 at 2.55 Å)", "Fe2": "7 Fe (3 at 2.49, 1 at 2.50 and 3 at 2.89 Å), 4 V (2 at 2.49, 1 at 2.52 and 1 at 2.85 Å) and 3 Co (1 at 2.49 and 2 at 2.92 Å)", "Fe3": "4 Co (1 at 2.46, 2 at 2.47 and 1 at 2.89 Å), 3 V (1 at 2.48 and 2 at 2.86 Å) and 7 Fe at 2.49 to 2.88 Å", "Co": "10 Fe (7 at 2.44 to 2.49 and 3 at 2.89 to 2.92 Å), 2 V at 2.49 and 2.85 Å and 2 Co at 2.86 Å"}, "lowest_mixture_of_other_formulas": [{"formula": "VFe2", "space_group": "I4/mmm", "share_of_atoms": 0.6, "formation_energy_eV_per_atom": -0.127, "structure_is_by_analogy": true}, {"formula": "FeCo", "space_group": "Pm-3m", "share_of_atoms": 0.4, "formation_energy_eV_per_atom": -0.219, "structure_is_from": "the Materials Project"}], "energy_above_that_mixture_meV_per_atom": 35}, "structure": {"cell": {"a": 4.753, "b": 4.078, "c": 6.294, "beta": 102.69}, "sites": [["V", "2e", 0.0522, 0.25, 0.3447], ["Fe", "2e", 0.2563, 0.25, 0.7542], ["Fe", "2e", 0.6502, 0.25, 0.5475], ["Fe", "2e", 0.8439, 0.25, 0.9479], ["Co", "2e", 0.452, 0.25, 0.1469]], "relaxed_in": "r²SCAN", "before_relaxation": {"source": "a calculated one from the Alexandria database", "space_group": "P2_1/m", "cell": {"a": 4.723, "b": 4.059, "c": 6.283, "beta": 102.64}, "sites": [["V", "2e", 0.0514, 0.25, 0.3439], ["Fe", "2e", 0.2517, 0.25, 0.7486], ["Fe", "2e", 0.6517, 0.25, 0.5489], ["Fe", "2e", 0.8484, 0.25, 0.9482], ["Co", "2e", 0.4522, 0.25, 0.1459]]}}, "run_times": {"relaxation_and_ground_state": ["The learned potential PET-OMat, first guess at the structure, which DFT may not use (10 atoms): 10 s on 4 vCPUs (AMD EPYC).", "r²SCAN single point (10 atoms, 72 k-points, spin-polarised): 46 s on 4 vCPUs (Intel Xeon).", "r²SCAN single point (10 atoms, 384 k-points, spin-polarised, light settings): 58 s on 16 vCPUs (Intel Xeon).", "r²SCAN relaxation, 2 runs (10 atoms, 336 k-points, spin-polarised): 14 s (6 steps) and 23 s (9 steps) on 16 vCPUs (AMD EPYC).", "r²SCAN single point (10 atoms, 384 k-points, light settings): 29 s on 4 vCPUs (Intel Xeon).", "r²SCAN single point, 65 runs (spin-polarised): from 7 s to 1.7 min (both of those: 10 atoms, 384 k-points, light settings) on 16 vCPUs, summing to 33 min.", "r²SCAN single point with band energies, 2 runs (10 atoms, 756 k-points, bands at 252 k-points, spin-polarised): 53 to 55 s each on 16 vCPUs (Intel Xeon).", "Together these used 9.8 vCPU-hours."]}}